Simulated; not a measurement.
{"formula": "Ba2LaAlS5", "space_group": "Cmc2_1", "property": "Raman spectrum", "method": {"name": "harmonic modes at Γ, from force constants by displacements in r²SCAN+rVV10, and Born charges and Raman tensors by perturbation theory in r²SCAN, with Placzek's formula for a powder's areas at 532 nm and 300 K, off resonance", "program": "The DFT code, with our own scripts for the modes, their symmetries and their areas", "known_error": "In our tests on 40 insulators, half of 110 measured Raman lines were met within 1.4%, and nine in ten within 7%; the line of largest area was the one that is measured strongest in 8 of 10 crystals (whose spectra we took from memory), and no efficiency was set against a measured one."}, "notes": ["Strongest means of largest area. Widths aren't calculated, and a narrow line may stand taller.", "Only a few kinds of bond are examined in naming a mode's motion, so it may also stretch others.", "Polar modes are given at their transverse frequencies, with only the Raman area that is scattered within about 15 cm⁻¹ of those. Their longitudinal and oblique waves scatter at other frequencies, and are left out of the lines, the total and the shares.", "Stability away from Γ wasn't calculated.", "The remaining notes are on the crystal's structure and ground state.", "The gap in r²SCAN+rVV10 is typically 20 to 30% too narrow, by our tests."], "caution": "Some of these results are doubtful; see the notes after them.", "values": {"lines_allowed_by_symmetry": 51, "strongest_line_cm-1": 277, "strongest_line_percent_of_area": 14, "strongest_line_efficiency_1e-9_per_cm_per_sr": 110, "total_efficiency_1e-9_per_cm_per_sr": 790, "lines": [{"frequency_cm-1": 46, "symmetry": "A1", "area_percent_of_strongest": null, "kinetic_energy_and_motion": "La 46%, S 33%, Ba 15%"}, {"frequency_cm-1": 47, "symmetry": "B2", "area_percent_of_strongest": null, "kinetic_energy_and_motion": "Ba 54%, La 32%"}, {"frequency_cm-1": 50, "symmetry": "A1", "area_percent_of_strongest": 34, "kinetic_energy_and_motion": "Ba 82%, S 15%"}, {"frequency_cm-1": 59, "symmetry": "A2", "area_percent_of_strongest": 3, "kinetic_energy_and_motion": "La 72%, S 23%"}, {"frequency_cm-1": 66, "symmetry": "A2", "area_percent_of_strongest": 5, "kinetic_energy_and_motion": "Ba 87%"}, {"frequency_cm-1": 69, "symmetry": "A2", "area_percent_of_strongest": 7, "kinetic_energy_and_motion": "Ba 89%"}, {"frequency_cm-1": 74, "symmetry": "B1", "area_percent_of_strongest": 4, "kinetic_energy_and_motion": "La 50%, Ba 38%"}, {"frequency_cm-1": 75, "symmetry": "B2", "area_percent_of_strongest": 1, "kinetic_energy_and_motion": "Ba 50%, S 26%, La 19%"}, {"frequency_cm-1": 80, "symmetry": "A1", "area_percent_of_strongest": 35, "kinetic_energy_and_motion": "Ba 76%"}, {"frequency_cm-1": 84, "symmetry": "B1", "area_percent_of_strongest": "<1", "kinetic_energy_and_motion": "Ba 95%"}, {"frequency_cm-1": 86, "symmetry": "B2", "area_percent_of_strongest": 3, "kinetic_energy_and_motion": "Ba 33%, S 30%, La 28%"}, {"frequency_cm-1": 92, "symmetry": "A1", "area_percent_of_strongest": 11, "kinetic_energy_and_motion": "S 45%, Ba 34%"}, {"frequency_cm-1": 94, "symmetry": "B2", "area_percent_of_strongest": 9, "kinetic_energy_and_motion": "Ba 69%, S 19%"}, {"frequency_cm-1": 96, "symmetry": "B2", "area_percent_of_strongest": 5, "kinetic_energy_and_motion": "Ba 63%, S 20%"}, {"frequency_cm-1": 106, "symmetry": "A1", "area_percent_of_strongest": 18, "kinetic_energy_and_motion": "Ba 36%, S 32%, La 25%"}, {"frequency_cm-1": 111, "symmetry": "A1", "area_percent_of_strongest": 11, "kinetic_energy_and_motion": "Ba 54%, S 35%"}, {"frequency_cm-1": 121, "symmetry": "B2", "area_percent_of_strongest": 12, "kinetic_energy_and_motion": "Ba 47%, S 33%, Al 16%"}, {"frequency_cm-1": 124, "symmetry": "B1", "area_percent_of_strongest": 3, "kinetic_energy_and_motion": "S 50%, Al 32%"}, {"frequency_cm-1": 128, "symmetry": "A2", "area_percent_of_strongest": "<1", "kinetic_energy_and_motion": "S 47%, Al 31%"}, {"frequency_cm-1": 137, "symmetry": "A1", "area_percent_of_strongest": 10, "kinetic_energy_and_motion": "S 41%, Ba 34%, La 18%"}, {"frequency_cm-1": 143, "symmetry": "B2", "area_percent_of_strongest": 3, "kinetic_energy_and_motion": "S 47%, La 28%"}, {"frequency_cm-1": 158, "symmetry": "B2", "area_percent_of_strongest": 13, "kinetic_energy_and_motion": "S 86%"}, {"frequency_cm-1": 162, "symmetry": "A1", "area_percent_of_strongest": 3, "kinetic_energy_and_motion": "S 69%, La 19%"}, {"frequency_cm-1": 178, "symmetry": "B1", "area_percent_of_strongest": 4, "kinetic_energy_and_motion": "S 95%"}, {"frequency_cm-1": 180, "symmetry": "A2", "area_percent_of_strongest": 30, "kinetic_energy_and_motion": "S 93%"}, {"frequency_cm-1": 185, "symmetry": "A2", "area_percent_of_strongest": 8, "kinetic_energy_and_motion": "S 93%"}, {"frequency_cm-1": 186, "symmetry": "B1", "area_percent_of_strongest": 2, "kinetic_energy_and_motion": "S 89%"}, {"frequency_cm-1": 190, "symmetry": "A1", "area_percent_of_strongest": "<1", "kinetic_energy_and_motion": "S 79%"}, {"frequency_cm-1": 193, "symmetry": "B2", "area_percent_of_strongest": 15, "kinetic_energy_and_motion": "S 85%"}, {"frequency_cm-1": 204, "symmetry": "A1", "area_percent_of_strongest": 8, "kinetic_energy_and_motion": "S 87%"}, {"frequency_cm-1": 205, "symmetry": "A2", "area_percent_of_strongest": 9, "kinetic_energy_and_motion": "S 84%"}, {"frequency_cm-1": 205, "symmetry": "B1", "area_percent_of_strongest": 6, "kinetic_energy_and_motion": "S 83%"}, {"frequency_cm-1": 210, "symmetry": "B2", "area_percent_of_strongest": 10, "kinetic_energy_and_motion": "S 90%"}, {"frequency_cm-1": 215, "symmetry": "A1", "area_percent_of_strongest": 28, "kinetic_energy_and_motion": "S 83%"}, {"frequency_cm-1": 216, "symmetry": "B2", "area_percent_of_strongest": 7, "kinetic_energy_and_motion": "S 86%"}, {"frequency_cm-1": 217, "symmetry": "A2", "area_percent_of_strongest": 3, "kinetic_energy_and_motion": "S 93%"}, {"frequency_cm-1": 217, "symmetry": "B1", "area_percent_of_strongest": 9, "kinetic_energy_and_motion": "S 95%"}, {"frequency_cm-1": 237, "symmetry": "A1", "area_percent_of_strongest": 19, "kinetic_energy_and_motion": "S 90%"}, {"frequency_cm-1": 244, "symmetry": "B2", "area_percent_of_strongest": 25, "kinetic_energy_and_motion": "S 86%"}, {"frequency_cm-1": 247, "symmetry": "A1", "area_percent_of_strongest": 38, "kinetic_energy_and_motion": "S 96%"}, {"frequency_cm-1": 274, "symmetry": "B2", "area_percent_of_strongest": 10, "kinetic_energy_and_motion": "S 92%"}, {"frequency_cm-1": 277, "symmetry": "A1", "area_percent_of_strongest": 100, "kinetic_energy_and_motion": "S 96%"}, {"frequency_cm-1": 279, "symmetry": "B2", "area_percent_of_strongest": 5, "kinetic_energy_and_motion": "S 89%"}, {"frequency_cm-1": 283, "symmetry": "A2", "area_percent_of_strongest": 2, "kinetic_energy_and_motion": "Al 52%, S 48%; stretches Al–S"}, {"frequency_cm-1": 283, "symmetry": "B1", "area_percent_of_strongest": 11, "kinetic_energy_and_motion": "Al 52%, S 48%; stretches Al–S"}, {"frequency_cm-1": 293, "symmetry": "A1", "area_percent_of_strongest": 80, "kinetic_energy_and_motion": "S 89%"}, {"frequency_cm-1": 298, "symmetry": "B2", "area_percent_of_strongest": 3, "kinetic_energy_and_motion": "S 92%"}, {"frequency_cm-1": 399, "symmetry": "B2", "area_percent_of_strongest": 8, "kinetic_energy_and_motion": "Al 59%, S 40%; stretches Al–S"}, {"frequency_cm-1": 401, "symmetry": "A1", "area_percent_of_strongest": 28, "kinetic_energy_and_motion": "Al 59%, S 40%; stretches Al–S"}, {"frequency_cm-1": 486, "symmetry": "A1", "area_percent_of_strongest": 48, "kinetic_energy_and_motion": "Al 63%, S 37%; stretches Al–S"}, {"frequency_cm-1": 499, "symmetry": "B2", "area_percent_of_strongest": 6, "kinetic_energy_and_motion": "Al 62%, S 38%; stretches Al–S"}], "optical_modes_by_where_symmetry_allows_them": {"Raman": "9A2", "Raman and infrared": "17A1 + 8B1 + 17B2"}, "mean_electronic_permittivity": 4.88}, "structure": {"cell": {"a": 4.134, "b": 18.128, "c": 13.079}, "sites": [["Ba", "4a", 0, 0.1143, 0], ["Ba", "4a", 0, 0.1282, 0.3484], ["La", "4a", 0, 0.1989, 0.6514], ["Al", "4a", 0, 0.4487, 0.2668], ["S", "4a", 0, 0.0317, 0.6791], ["S", "4a", 0, 0.2954, 0.0054], ["S", "4a", 0, 0.3263, 0.3079], ["S", "4a", 0, 0.35, 0.6723], ["S", "4a", 0, 0.4938, 0.9145]], "relaxed_in": "r²SCAN+rVV10", "starting_structure": "a calculated one from the Alexandria database"}, "ground_state": {"method": "r²SCAN+rVV10", "program": "dft", "energy_above_hull_meV_per_atom": 45, "magnetic_order": "none"}, "notes_on_the_results": {"notes": ["Its lines under 50 cm⁻¹ aren't counted among the strongest, in the shares or in the efficiencies. They lie close to the laser's own line, and their areas go nearly as the inverse square of an unsure frequency. As calculated, and in percent of the strongest line above 50 cm⁻¹, those areas are 8 at 46 and 8 at 47 cm⁻¹.", "The line at 293 cm⁻¹ is 80% as strong as the strongest, so a small error could make them change places.", "In the vibration at 277 cm⁻¹, with the largest move of an atom taken as 0.1 Å, the first-order changes of length include −0.02 to +0.02 Å for Al–S (2.19 to 2.39 Å long), +0.03 to +0.11 Å for La–S (2.75 to 3.05 Å long, and changing most at 2.75) and −0.06 to +0.01 Å for Ba–S (3.12 to 3.65 Å long, and changing most at 3.23).", "For the three strongest lines above 50 cm⁻¹, the sites with at least 15% of the kinetic energy are: S4 (40%), S2 (28%) and S3 (16%) in the A1 line at 277 cm⁻¹; S1 (33%), S3 (27%) and S5 (26%) in the A1 line at 293 cm⁻¹; Al (63%) and S5 (36%) in the A1 line at 486 cm⁻¹. An element's sites are numbered in the structure's order.", "With a least direct gap of only 2.58 eV in r²SCAN+rVV10, the Raman strengths are rough, and in our test a gap of 1.2 eV gave ZnO the wrong strongest line. They grow fast as a gap narrows, so any error in the gap shows in them, and a laser of 2.33 eV that is near the real gap, or above it, gives other strengths, by resonance."]}, "run_times": {"this_property": ["r²SCAN+rVV10 finite-difference Γ-point phonons with their ground state (18 atoms, 40 k-points): 2.1 min on 16 vCPUs (AMD EPYC).", "r²SCAN DFPT permittivity and Born charges with their ground state (18 atoms, 40 k-points, further k-points of its own for the field's response): 27 s on 16 vCPUs (AMD EPYC).", "r²SCAN DFPT Raman tensors and χ⁽²⁾ with their ground state (18 atoms, 20 k-points, 40-point k-mesh for the density and further k-points of its own for the field's response): 1.7 min on 16 vCPUs (AMD EPYC).", "Together these used 67 vCPU-minutes."]}}